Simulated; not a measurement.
{"step": "CH3CH(CH3)OH* → CH3C(CH3)OH* + H*", "covered_by": "F*, 12 in the cell, or 10.7 a nm²", "face": "Mo(110)", "about": "Part of a network of reactions for the thermal atomic layer deposition of Mo on itself. The slab was cut from the crystal at rev-vdW-DF2's lattice (a = 3.149 Å), and is 6.7 Å thick, with its lowest 50% of atoms held. In rev-vdW-DF2's tests of this slab with Cl, CO and an adatom, a finer k-mesh than the energies' moved an energy of adsorption by up to 0.03 eV (1.5%), a wider cell (where the site was the same) by 0.02 eV (0.8%), and more held layers by 0.02 eV (0.9%), where the percentages are of those energies' mean size. ", "method": "Plane-wave PAW DFT in our DFT code. rev-vdW-DF2 made the structures and vibrations, from starts that learned potentials proposed, and r²SCAN+rVV10, optB88-vdW and RPBE are single points on those structures. optB88-vdW is close kin to rev-vdW-DF2, so their agreement shows little. RPBE has no dispersion, so it binds large fragments too weakly, to the slab and to each other. A star marks what is adsorbed. Energies are electronic, with no zero-point energy unless they say so. PET-MAD ran with D3 dispersion. The slab is Mo64, with its lowest 32 atoms held, in a cell of 1.12 nm² by 25 Å, with a dipole correction. Its k-mesh is 2×2 shifted for structures and 3×3 for energies, which are extrapolated from a Gaussian smearing of 0.2 eV. Each energy had a search for lower electronic states. rev-vdW-DF2's also tested for a magnet, and the other methods have spin only where it found one. In a bond or a structure the slab's atoms are marked (s) and the layer's (l), and z is from the slab's highest atom under the layer alone. Atoms count as bonded within 1.22 times the sum of their covalent radii plus 0.1 Å, and hollows of different stacking aren't told apart. Wavenumbers are with the slab held still, so by the reduced mass the stretch of a bond to one of its atoms is too low, by up to about half where that atom is much the lighter. The layer is held still too, so the stretch of a heavy atom's bond to one of its light atoms can be several times too low. The layer's copies are spectators, and whatever the equation names is added to them. Every structure has that same count, which stay whole on the slab but are arranged anew, and its energy is taken against the layer alone, as its own search arranged it, which needn't be the lowest way. What is added can squeeze the spectators into the rest of a small cell, which can cost more than on a wide face at this coverage. Only a metal atom that is added, bare or in a complex, may bond to spectators, and not if one of its ligands is their like. Any other bond to one counts as another species, and so as another step. Whether such a layer would form, or last at a process's temperature, isn't tested here. Each reactant and product is at its lowest found, in a cell of its own with the whole layer.", "the_layer_alone_in_rev-vdW-DF2": {"copies_by_their_bonds": {"F to 3 Mo": 8, "F to 2 Mo": 4}}, "search": "The learned potential PET-MAD began 18 scans and 40 guesses with the bonds half made, tried tops in 112 further arrangements of the spectators, and refined the lowest. DFT tried 3 of its lowest paths, and a lower one may exist. Moves between sites, of the spectators too, are taken to be faster than the step.", "known_errors": ["Against 15 barriers of small molecules on Ru, Rh, Ir and NiAl, derived from measurements (three are those of functionals that match molecular beams, one of them RPBE), the mean absolute error was 0.41 eV (46% of the mean size) in rev-vdW-DF2, 0.50 (55%) in r²SCAN+rVV10, 0.35 (39%) in optB88-vdW and 0.16 (18%) in RPBE. On average rev-vdW-DF2 put the 7 from the gas 0.56 eV (77%) too low, the 5 splittings on the surface 0.29 eV (31%) too low and the 3 recombinations 0.28 eV (22%) too high. In rev-vdW-DF2, 29 differences between them of over 0.2 eV (0.87 on average) were 58% off, and 86% had the right sign. So rev-vdW-DF2 missed our pass mark (0.2 eV and 25%, with differences under 50% off and 85% right in sign). RPBE met it. Trends between faces are barely tested. No measured case had a halogen, a precursor or a large ligand, or was on Mo or a silicide.", "That check is of clean faces. Among spectators only two values were checked, water's binding among O on Ru and CO's barrier to burning among O on Rh (with 0.44 of a layer, against the measured 0.5), and the mean absolute error was 0.18 eV (20% of the mean size) in rev-vdW-DF2, 0.33 (37%) in r²SCAN+rVV10, 0.18 (21%) in optB88-vdW and 0.27 (30%) in RPBE. These are too few for a pass.", "A lower arrangement may exist. A fragment that is no step's reactant has seldom had such a start.", "Of 161 random states and tops on covered faces, a search twice as long from another seed found one lower by over 0.1 eV for 29 (18%), by 1.12 eV at most, and only a higher one for 25. It found one for 1 of the 2 that had none.", "In 14 random cases with no spin in the narrower cells, VASP's r²SCAN+rVV10 gave the saddles' heights over their two ends within 0.008 eV of this program's on average (1.0% of their mean size), and 0.04 eV at worst."], "outcome": "The top is a saddle that was converged on DFT's forces, with a negative curvature along its mode. DFT relaxations from its two sides gave the structures before and after it. Those could stop at 0.05 eV/Å, so either may be a shelf and no true minimum.", "top_above_the_reactants_eV": {"covered": {"rev-vdW-DF2": 1.62, "r²SCAN+rVV10": 1.61, "optB88-vdW": 1.66, "RPBE": 1.71, "range": "0.10 eV, 6% of their mean size (0.05 eV without RPBE)"}, "clean": {"rev-vdW-DF2": 0.88, "r²SCAN+rVV10": 0.92, "optB88-vdW": 0.95, "RPBE": 1.1}}, "top_above_the_free_molecule_eV": {"covered": {"rev-vdW-DF2": 0.13, "r²SCAN+rVV10": 0.08, "optB88-vdW": 0.05, "signs": "agree"}, "clean": {"rev-vdW-DF2": -0.15, "r²SCAN+rVV10": -0.27, "optB88-vdW": -0.13, "RPBE": 0.97}}, "rates": {"about": "By transition-state theory, at kT/h over the highest in free energy of the top and the two sides, with no tunnelling, diffusion or count of equivalent paths. Where two fragments meet, a constant is per site, and is to be multiplied by both coverages. The adsorbate's atoms vibrate harmonically on a rigid slab, with imaginary modes and those under 50 cm⁻¹ raised to that, which understates the entropy of what is loosely bound. They leave out the layer's own vibrations and the entropy of its arrangements. The products apart have no energy here, so no rise to them is counted.", "°C": [200, 300, 400], "forward": {"rev-vdW-DF2_zero_point_change_to_the_top_eV": -0.2, "rev-vdW-DF2_prefactor_over_the_top_at_300_°C_per_s": "1.2e+13", "log10_rate_constant_per_s": {"rev-vdW-DF2": [-2.1, 0.6, 2.5], "r²SCAN+rVV10": [-2.0, 0.7, 2.6], "optB88-vdW": [-2.5, 0.2, 2.2], "RPBE": [-3.1, -0.2, 1.8], "range": [1.1, 0.9, 0.8], "range_without_RPBE": [0.5, 0.5, 0.4]}}, "from_the_gas": {"about": "Of an ideal gas that is trapped at every collision, and then either leaves or takes this step, on 15 sites a nm². It assumes a free way to where the path begins, which may be a ready hole in the layer, so the real chance may be orders of magnitude lower.", "collisions_per_site_and_s_at_10_Pa": [10000.0, 9500.0, 8700.0], "log10_chance_per_collision_if_the_way_in_is_free": {"rev-vdW-DF2": [-4.8, -4.6, -4.4], "r²SCAN+rVV10": [-4.2, -4.1, -4.0], "optB88-vdW": [-3.8, -3.8, -3.8], "RPBE": [-15.5, -13.4, -12.0], "range": [11.7, 9.6, 8.2], "range_without_RPBE": [1.0, 0.8, 0.6]}}}, "in_rev-vdW-DF2": {"apart": {"CH3CH(CH3)OH*": "O to 2 Mo", "H*": "H to 3 Mo"}, "along_the_path": {"before": {"eV_against_the_top_on_the_structures_mesh": -0.65, "parting_C5–H6_Å": 1.16, "bonded": "no bond to the slab"}, "top": {"eV_against_the_top_on_the_structures_mesh": 0.0, "parting_C5–H6_Å": 1.84, "bonded": "H to 2 Mo"}, "after": {"eV_against_the_top_on_the_structures_mesh": -0.1, "parting_C5–H6_Å": 2.59, "bonded": "H to 3 Mo"}}, "at_the_top": {"bonds_to_the_slab_Å": {"H6–Mo(s)": [2.03, 2.07]}, "own_bonds_Å": {"C1–C5": 1.49, "C5–C7": 1.49, "C5–O11": 1.32}, "bader_charge_e": 0.22, "bader_charges_e": {"C1": 0.02, "C5": 0.65, "C7": 0.02, "O11": -1.08}, "work_function_eV": {"the_layer_alone": 5.59, "with_it": 4.4}, "wavenumbers_cm-1": "390i 55 71 96 156 176 195 213 285 385 473 592 708 725 837 890 943 976 1022 1089 1156 1338 1349 1361 1385 1415 1428 1440 1463 2903 2919 3019 3022 3076 3085 3372", "to_the_nearest_spectators_Å": ["H12–F(l) 1.81", "H9–F(l) 2.20", "H3–F(l) 2.24"], "structure_Å": "C1 0.00 0.00 3.57; H2 -0.58 0.82 3.12; H3 -0.40 -0.96 3.23; H4 -0.14 0.06 4.66; C5 1.47 0.12 3.32; H6 1.46 -0.11 1.49; C7 2.35 -1.02 3.70; H8 2.33 -1.10 4.80; H9 3.38 -0.85 3.38; H10 1.98 -1.97 3.29; O11 2.03 1.30 3.46; H12 1.41 2.01 3.15; Mo(s) 2.90 0.24 0.05; Mo(s) 0.33 0.25 -0.16; F(l) 0.58 2.74 1.72; F(l) 4.39 -0.21 1.54; F(l) -1.97 -0.84 1.64"}}, "doubts": ["The barrier to getting through the layer from the gas has no estimate here, and may be what limits this step.", "Some of these results are doubtful; see the notes after them."], "notes_on_the_results": {"doubts": ["Past the top one product has yet to bond to the surface. DFT didn't follow the rest of the way, so the barrier may be too low."]}, "run_times": ["a search for a fragment's layers with the learned potential PET-MAD (90 atoms): 5,253 s on 16 vCPUs (AMD EPYC).", "anneals by molecular dynamics, and relaxations with a learned potential, and not DFT (76 atoms): 202 s on one shared H100.", "relaxations with a learned potential, and not DFT (76 atoms): 2 s on one shared H100.", "rev-vdW-DF2 relaxation of a slab in our DFT code, 5 runs (76 atoms): 44 to 90 s each on 16 vCPUs (AMD EPYC).", "rev-vdW-DF2 single point on a slab in our DFT code, with a search for lower electronic states, 4 runs (76 to 88 atoms): 30 to 1,082 s each on 16 vCPUs (AMD EPYC, Intel Xeon).", "a search for a fragment's poses with the learned potential PET-MAD (76 atoms): 435 s on 16 vCPUs (AMD EPYC).", "a search for a step's saddles with the learned potential PET-MAD, 2 runs (76 to 88 atoms): 716 to 1,392 s each on 16 vCPUs (AMD EPYC).", "a search for a fragment's poses among spectators with the learned potential PET-MAD (88 atoms): 642 s on 16 vCPUs (Intel Xeon).", "rev-vdW-DF2 search for a saddle and its ends in our DFT code, with the learned potential PET-MAD choosing the steps (88 atoms): 1,912 s on 16 vCPUs (Intel Xeon).", "r²SCAN+rVV10 single point on a slab in our DFT code, with a search for lower electronic states, 2 runs (76 to 88 atoms): 131 to 174 s each on 16 vCPUs (AMD EPYC).", "optB88-vdW single point on a slab in our DFT code, with a search for lower electronic states, 2 runs (76 to 88 atoms): 52 to 194 s each on 16 vCPUs (AMD EPYC, Intel Xeon).", "RPBE single point on a slab in our DFT code, with a search for lower electronic states, 2 runs (76 to 88 atoms): 55 to 64 s each on 16 vCPUs (AMD EPYC).", "rev-vdW-DF2 force constants of an adsorbate by finite differences in our DFT code, 2 runs (88 atoms): 700 to 801 s each on 16 vCPUs (AMD EPYC)."]}